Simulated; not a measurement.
{"formula": "BaSr2CrO5", "space_group": "I4/mcm", "property": "dielectric response", "method": {"name": "r²SCAN+U (U = 1 eV on Cr) finite displacements for the vibrations and the Born charges, by forces and Berry phases, and HSE06 perturbation theory for the electronic permittivity, at 0 K, in its magnetic order", "program": "dft", "known_error": "In our tests of this method on magnetic insulators in which HSE06 gave a value, most of them with a U, the electronic permittivity was typically 5% from the measured one (12 crystals, whose mean errors reached 10%), and the static one typically 7% (15, many measured at room temperature, whose mean errors reached 21%)."}, "notes": ["Perturbation theory here doesn't take r²SCAN with spin, so the electronic permittivity is HSE06's, on the same structure.", "The indices and the reflectance, at normal incidence, hold well below the gap and above the vibrations, and the polarisability is by Clausius and Mossotti's relation. A single permittivity is a mean over directions, and the single index and the reflectance follow from the mean electronic permittivity. The principal indices are listed lowest first, and the birefringence is their spread.", "Tensors have x along a and y in the plane of a and b, and a Born tensor is that of the atom at its site's listed position, with a row for each direction of the field. An element's sites are numbered in the structure's order.", "The listed frequencies are harmonic, at Γ and transverse, with each degenerate set given once. Stability away from Γ wasn't calculated.", "The remaining notes are on the crystal's structure and ground state.", "In our tests on oxides, the gap in r²SCAN with a U missed measured ones by 0.5 eV on average, and was about as often too wide as too narrow.", "r²SCAN+U can choose the wrong magnetic order, or give one to a crystal that really has none."], "caution": "The crystal's structure or ground state is in some doubt; see the notes after the results.", "structure": {"cell": {"a": 7.003, "c": 11.361}, "sites": [["Ba", "4a", 0, 0, 0.25], ["Sr", "8h", 0.1812, 0.6812, 0], ["Cr", "4b", 0, 0.5, 0.25], ["O", "4c", 0, 0, 0], ["O", "16l", 0.1371, 0.6371, 0.3493]], "relaxed_in": "r²SCAN+U (U = 1 eV on Cr)", "starting_structure": "a calculated one from the Alexandria database"}, "values": {"static_permittivity": 21.8, "electronic_permittivity": 3.76, "ionic_permittivity": 18.0, "refractive_index": 1.94, "principal_refractive_indices": [1.913, 1.913, 1.993], "birefringence": 0.081, "reflectance_below_the_gap": 0.102, "electronic_polarisability_Å3_per_formula_unit": 15.9, "static_permittivity_tensor": [[17.0, 0, 0], [0, 17.0, 0], [0, 0, 31.3]], "electronic_permittivity_tensor": [[3.66, 0, 0], [0, 3.66, 0], [0, 0, 3.97]], "born_charges_e": [{"site": "Ba", "mean": 2.68, "tensor": [[2.73, 0, 0], [0, 2.73, 0], [0, 0, 2.6]]}, {"site": "Sr", "mean": 2.64, "tensor": [[2.56, 0.14, 0], [0.14, 2.56, 0], [0, 0, 2.81]]}, {"site": "Cr", "mean": 3.51, "tensor": [[2.99, 0, 0], [0, 2.99, 0], [0, 0, 4.53]]}, {"site": "O1", "mean": -2.55, "tensor": [[-2.44, 0.35, 0], [-0.35, -2.44, 0], [0, 0, -2.76]]}, {"site": "O2", "mean": -2.23, "tensor": [[-2.1, -0.43, -0.59], [-0.43, -2.1, -0.59], [-0.67, -0.67, -2.5]]}], "infrared_active_frequencies_cm-1": [88, 104, 119, 148, 154, 166, 212, 276, 278, 310, 371, 690, 719], "permittivity_that_each_adds": [3.24, 0.0, 1.52, 2.71, 4.6, 2.92, 0.91, 0.45, 0.83, 0.03, 0.06, 0.34, 0.39], "other_optical_frequencies_cm-1": [65, 84, 85, 112, 131, 135, 136, 146, 152, 171, 178, 188, 211, 222, 240, 284, 313, 354, 360, 364, 704, 713, 780, 780], "highest_polar_longitudinal_frequency_cm-1": 796}, "ground_state": {"method": "r²SCAN+U", "program": "dft", "energy_above_hull_meV_per_atom": 0, "magnetic_order": "antiferromagnetic", "kind_of_order_is_decided_in_this_method": false}, "notes_on_the_results": {"notes": ["Of the 18.0 that the ions add to the mean permittivity, 4.60 comes from the vibration at 154 cm⁻¹ (kinetic energy 61% O and 36% Sr), 3.24 from that at 88 cm⁻¹ (63% Ba and 21% O) and 2.92 from that at 166 cm⁻¹ (61% Sr and 28% O). The polar vibrations' mean frequency, weighted by what each adds and taken over inverse squares, is 135 cm⁻¹.", "The lowest optical vibration's kinetic energy is 82% Ba and 18% Sr, and the highest one's 100% O.", "The structure's symmetry forbids piezoelectricity.", "For comparison, the crystal was relaxed again and calculated wholly in PBEsol, with a U of 2.8 eV on Cr. Its volume there is 2.5% smaller. Its gap on the k-mesh is then 1.50 eV. That gives a mean electronic permittivity of 4.51 and a static one of 30.5, with the lowest vibration at 62 cm⁻¹. That relaxation, and any run in PBEsol with phonons or Berry phases, count in this record's times, but not in its values.", "The remaining notes are on the crystal's structure and ground state.", "The magnetic order is undecided, since the lowest states are too close to rank with confidence.", "The gap depends on the order: in r²SCAN+U and on the same k-points, another state, with a net moment of 2.0 μB per formula unit, has a gap that is 0.34 eV narrower."]}, "run_times": {"this_property": ["r²SCAN+U finite-difference Γ-point phonons with their ground state (18 atoms, 75 k-points, spin-polarised): 3.4 min on 16 vCPUs (AMD EPYC).", "r²SCAN+U single point with Berry-phase polarisation, 2 runs (18 atoms, 4×4×4 k-mesh, spin-polarised): 27 to 41 s each on 4 vCPUs (AMD EPYC).", "r²SCAN+U single point with Berry-phase polarisation, 12 runs (18 atoms, 4×4×4 k-mesh, spin-polarised): 14 to 27 s each on 16 vCPUs (AMD EPYC), summing to 3.8 min.", "HSE06 single point (18 atoms, 16 k-points, spin-polarised): 75 s on 16 vCPUs (AMD EPYC).", "HSE06 DFPT permittivity and Born charges with their ground state (18 atoms, 16 k-points, further k-points of its own for the field's response, spin-polarised): 2.9 min on 32 vCPUs (AMD EPYC).", "PBEsol+U single point, 5 runs (18 atoms, spin-polarised): from 10 s (32 k-points) to 31 s (144 k-points) on 4 vCPUs (AMD EPYC), summing to 75 s.", "PBEsol+U search for the lowest filling of the orbitals, 2 runs (18 atoms, spin-polarised, light settings): 9 s (16 k-points) and 11 s (2×2×2 k-mesh) on 4 vCPUs (AMD EPYC).", "PBEsol+U relaxation (18 atoms, 32 k-points, spin-polarised, 5 steps): 26 s on 4 vCPUs (AMD EPYC).", "PBEsol+U single point with band energies, 2 runs (18 atoms, 144 k-points, spin-polarised): 15 s (bands at 22 k-points) and 17 s (bands at 42 k-points) on 16 vCPUs (AMD EPYC).", "PBEsol+U DFPT Γ-point phonons, permittivity and Born charges with their ground state (18 atoms, 75 k-points, further k-points of its own for the field's response, spin-polarised): 92 s on 16 vCPUs (AMD EPYC).", "Together these used 4.6 vCPU-hours."]}}